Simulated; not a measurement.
{"formula": "Ca2Pd2P", "space_group": "C2/c", "property": "orbital make-up of the electronic states", "method": {"name": "r²SCAN, with Löwdin's projections of the states", "program": "our DFT code", "known_error": "In our tests on 61 crystals, our DFT code and VASP agreed within 0.05 eV on a centre and 1 point on a share nine times in ten, but another choice of orbitals often changes a share by 10 to 60% of itself, and typically moves a centre by 0.1 eV, or by 0.3 for an early metal's d and 0.7 for a metal's p."}, "notes": ["Our DFT code projects the states on free atoms' orbitals, made orthogonal by Löwdin's method, and our own script averages over energy, so counts and shares are approximate.", "A shell's centre is the mean energy of the middle 80% of its filled states, over all its element's atoms, and its marks are the means around their 10% and 90% points. Its count includes its share of the bonds, so a formally empty shell has one too.", "Energies are from the Fermi level, and states are counted down to −12 eV, or −17 for P 3p. A shell may have gaps between its marks, so its centre is a mean and needn't be a level. Weight in a distant band can pull a mark far out, and the centre too.", "Densities of states are of both spins, and are converged to about 5%, except beside narrow peaks and in dips. Those at the Fermi level are averaged over about 0.1 eV, so beside a steep edge they take in its tail.", "The rest of the states lies in shells that aren't named, such as most elements' outer s, or in no orbital, as between the atoms. Most metals' empty p shells aren't projected on, so their neighbours' counts and shares take in part of that weight.", "The empty d shell of Ca is projected on for the shares, and not for the counts.", "The d shell of Ca is wide enough to take in part of the neighbours' states, so its weight at the Fermi level can be too high."], "values": {"filled_shells": {"Pd 4d": {"electrons_per_atom": 9.5, "centre_eV": -3.1, "lower_mark_eV": -4.6, "upper_mark_eV": -1.8}, "P 3p": {"electrons_per_atom": 4.3, "centre_eV": -3.35, "lower_mark_eV": -5.3, "upper_mark_eV": -0.5}}, "states_at_the_fermi_level_per_eV_per_atom": 0.25, "mean_states_per_eV_per_atom_in_ranges_from_the_fermi_level": {"−1.5 to 0 eV": 0.44, "−0.3 to 0 eV": 0.47, "0 to 0.3 eV": 0.21, "0 to 1.5 eV": 0.33}, "shares_at_the_fermi_level_percent": {"Ca 3d": 27, "P 3p": 27, "Pd 4d": 24, "the rest": 22}, "states_at_the_fermi_level_per_eV_per_atom_of_its_element": {"Ca 3d": 0.17, "Pd 4d": 0.15, "P 3p": 0.34}}, "structure": {"cell": {"a": 9.65, "b": 5.618, "c": 7.546, "beta": 104.36}, "sites": [["Ca", "8f", 0.1507, 0.1216, 0.1526], ["Pd", "8f", 0.1231, 0.3874, 0.486], ["P", "4e", 0, 0.6754, 0.25]], "relaxed_in": "r²SCAN", "starting_structure": "a calculated one from the Alexandria database"}, "ground_state": {"method": "r²SCAN", "program": "our DFT code", "energy_above_hull_meV_per_atom": 105, "magnetic_order": "none"}, "notes_on_the_results": {"notes": ["Within 1.5 eV of the Fermi level the density of states, per eV and atom and averaged over about 0.1 eV, is highest (0.67) at −0.45 eV. Within 1.5 eV of the Fermi level it is lowest (0.19) at +0.10 eV."]}, "run_times": {"this_property": ["Our DFT code, r²SCAN single point with density of states, 2 runs (10 atoms, 320 k-points, 1,764-point k-mesh for the density of states): 72 to 83 s each on 16 vCPUs (Intel Xeon).", "Of these, the runs added for the analysis of the shells (methods run: r²SCAN) used 19 vCPU-minutes.", "Of these, the runs added for the analysis of the Fermi level (methods run: r²SCAN) used 22 vCPU-minutes.", "A calculation may also rest on runs that weren't added for it."]}}